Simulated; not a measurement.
{"material": "amorphous Si₃₆Al₃₅Ti₂₂P₇ oxide", "nominal_atomic_percent": {"Al": 12.24, "O": 65.03, "P": 2.45, "Si": 12.59, "Ti": 7.69}, "how_its_cells_were_made": "The learned potential PET-MAD-S 1.6 cooled 6 melts of about 100 atoms (starting temperature 3700 to 4000 K) at 81 to 89 K/ps, with its pressure corrected to DFT's, to 45% of their starting temperature, and then to 300 K in a few ps. VASP, in r²SCAN+rVV10 without spin, then relaxed each glass's atoms and volume at 0 K. Springs kept the hot anions from pairing. So fast a quench leaves more disorder than a real glass has, and the composition may really crystallise or unmix.", "cell": "Number 6 of 6. One cell's values scatter about the glass's.", "atoms_in_the_cell": {"Al": 12, "O": 65, "P": 2, "Si": 13, "Ti": 8}, "structure": {"method": "A learned potential's quench, last relaxed in r²SCAN+rVV10 by our DFT code.", "cubic_cell_side_angstrom": 10.728, "positions_angstrom": {"Al": [[10.61, 8.05, 5.46], [5.36, 9.89, 6.81], [2.36, 1.3, 9.44], [4.23, 5.17, 3.53], [8.35, 6.22, 5.11], [4.47, 5.2, 0.79], [5.89, 6.05, 9.42], [0.03, 2.2, 3.33], [10.03, 9.87, 3.26], [3.61, 8.12, 0.39], [1.77, 2.85, 6.76], [5.07, 2.97, 9.87]], "O": [[1.57, 2.77, 2.77], [0.44, 9.47, 10.17], [5.59, 1.07, 7.15], [8.45, 0.41, 7.82], [5.6, 5.4, 2.27], [4.78, 10.45, 5.22], [5.54, 3.3, 5.86], [0.88, 4.08, 0.06], [6.73, 6.34, 6.08], [0.07, 8.47, 3.83], [0.4, 6.28, 1.7], [5.2, 3.33, 8.14], [8.36, 10.07, 3.75], [3.47, 3.94, 10.45], [0.74, 1.5, 6.52], [3.42, 2.23, 6.76], [2.72, 8.56, 9.69], [8.97, 7.7, 6.04], [2.9, 1.33, 4.38], [4.42, 6.03, 5.03], [7.65, 6.47, 3.53], [2.07, 10.02, 5.57], [8.88, 8.25, 0.56], [5.88, 0.01, 2.74], [1.84, 2.88, 8.66], [4.75, 8.24, 6.56], [7.98, 3.06, 7.7], [2.5, 7.83, 1.69], [7.34, 1.76, 4.67], [7.03, 9.75, 6.11], [6.48, 1.74, 9.89], [7.53, 3.82, 3.06], [10.37, 9.77, 6.22], [9.07, 3.43, 9.82], [10.37, 10.44, 1.69], [4.07, 3.47, 3.5], [7.88, 4.39, 5.54], [0.17, 0.54, 4.11], [4.45, 9.75, 0.73], [1.45, 4.23, 5.8], [10.2, 6.45, 9.75], [1.16, 1.24, 0.05], [5.19, 9.79, 8.6], [9.56, 1.0, 10.21], [4.05, 1.42, 9.83], [1.93, 5.51, 8.8], [3.15, 5.44, 2.02], [7.18, 10.04, 10.41], [8.2, 5.52, 1.15], [3.41, 9.81, 3.17], [8.59, 8.68, 8.63], [3.75, 1.37, 1.91], [0.86, 8.28, 8.1], [9.84, 2.48, 1.82], [10.02, 5.69, 4.68], [1.81, 6.09, 3.92], [5.11, 5.84, 7.71], [0.88, 6.76, 6.26], [9.7, 2.92, 4.45], [4.44, 6.68, 10.57], [10.04, 4.9, 7.72], [5.78, 4.52, 10.44], [7.47, 5.3, 8.51], [6.75, 7.44, 9.93], [1.93, 10.59, 8.51]], "P": [[1.52, 9.21, 9.08], [4.91, 2.38, 6.92]], "Si": [[2.06, 4.18, 9.7], [0.69, 0.18, 5.65], [8.75, 4.3, 8.48], [7.26, 5.32, 2.49], [3.3, 10.52, 4.63], [7.83, 8.58, 10.08], [8.14, 3.17, 4.42], [0.82, 5.54, 5.11], [3.07, 2.31, 3.09], [1.88, 6.49, 2.33], [5.13, 6.75, 6.28], [10.69, 0.07, 0.22], [4.39, 10.61, 2.15]], "Ti": [[10.4, 2.73, 0.24], [6.55, 4.56, 6.91], [8.13, 1.62, 9.01], [0.43, 6.34, 8.21], [5.51, 10.71, 10.0], [6.87, 0.05, 4.32], [8.59, 9.4, 6.99], [9.62, 6.6, 0.74]]}}, "density": {"method": "The volume that VASP's r²SCAN+rVV10 gave after the learned potential's quench.", "known_error": "It was 4% from the measured density (root mean square) in 45 oxide glasses and dense films.", "g_per_cm3": 2.92}, "thermal_conductivity": {"method": "Calculated by the harmonic theory of Allen and Feldman, in r²SCAN+rVV10 without spin, by our plane-wave PAW DFT code. That relaxed the cell's atoms again at its volume, to 0.003 eV/Å, and found its force constants by perturbation theory, at 500 eV and Γ. They were interpolated to 4×4×4 wavevectors, with the long-ranged forces of the Born charges. A mode's diffusivity sums its couplings to the others by the heat flux, and we gave that sum's delta function a Gaussian's standard deviation of 1.4 meV, which is four spacings of the lower half of the modes. The modes have Bose–Einstein statistics, and the structure is frozen at every temperature. Anharmonicity, the long free paths of sound waves, any electrons' heat and a film's interfaces are left out.", "known_error": "It usually reads low, and it failed its check on films. For about 55 bulk oxide glasses at room temperature, it gave a median 0.8 of the measured value, and 0.65 to 1.1 for eight in ten. About a quarter of those were measured as diffusivities, which we multiplied by our own heat capacities. For 19 oxide and nitride films the median was 0.8 too, but that range was 0.5 to 1.6, and it predicted the changes between one laboratory's films no better than assuming none. In–Zn and In–Ga–Zn oxides read 0.45 to 0.75, and no oxide of Hf or Zr could be checked. Other temperatures are nearly unchecked, and the cold values can be much lower still, as Si₃N₄'s was at 100 K.", "at_300_k_w_per_m_k": 1.0, "along_x_y_and_z_at_300_k_w_per_m_k": [0.981, 1.08, 0.942], "by_temperature_w_per_m_k": {"100 K": 0.473, "150 K": 0.674, "200 K": 0.818, "250 K": 0.922, "300 K": 1.0, "400 K": 1.11, "500 K": 1.17, "600 K": 1.21}}, "dielectric_response": {"method": "Perturbation theory in r²SCAN+rVV10 by our DFT code, on a shifted 2×2×2 mesh, with the ions' part from the harmonic modes at Γ. One soft mode can dominate that part in a cell.", "known_error": "These weren't themselves checked against measurements. In 356 oxide cells both constants were a median 2% above those of a method in VASP, whose static constant erred by about 25% against measured oxides. That one was 1.6 to 1.8 times too high for five of nine films with much La or Zr, and only 0.4 to 0.6 of the four highest measured constants, those of Nb₂O₅, SrTa₂O₆, LaLuO₃ and a bismuth borate.", "electronic_dielectric_constant": 2.98, "static_dielectric_constant": 7.66, "mean_born_charges_e": {"Al": 2.94, "O": -1.84, "P": 3.57, "Si": 3.41, "Ti": 4.08}}, "run_times": ["r²SCAN+rVV10 relaxation, perturbation theory with a field and Allen–Feldman sums in our DFT code (100 atoms): 426 s on 16 vCPUs (AMD EPYC)."]}